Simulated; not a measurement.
{"formula": "CdGeO3", "space_group": "R-3", "property": "orbital make-up of the electronic states", "method": {"name": "r²SCAN, with Löwdin's projections of the states", "program": "our DFT code", "known_error": "In our tests on 61 crystals, our DFT code and VASP agreed within 0.05 eV on a centre and 1 point on a share nine times in ten, but another choice of orbitals often changes a share by 10 to 60% of itself, and typically moves a centre by 0.1 eV, or by 0.3 for an early metal's d and 0.7 for a metal's p."}, "notes": ["Our DFT code projects the states on free atoms' orbitals, made orthogonal by Löwdin's method, and our own script averages over energy, so counts and shares are approximate.", "A shell's centre is the mean energy of the middle 80% of its filled states, over all its element's atoms, and its marks are the means around their 10% and 90% points. Its count includes its share of the bonds, so a formally empty shell has one too.", "What a shell has below the lowest energy that is counted, as in the 2s bands of N, O and F, is left out, so its count can be short.", "In our tests against measurement (in arXiv:1505.05245 and arXiv:2007.11150), r²SCAN put the d states of Zn and Cd 1.6 to 3.2 eV too high.", "Energies are from the valence-band top, and states are counted down to −12 eV, or −17 for Cd 4d and Ge 4s. A shell may have gaps between its marks, so its centre is a mean and needn't be a level. Weight in a distant band can pull a mark far out, and the centre too.", "The shares of the highest filled and the lowest empty state are means over any states that are degenerate with them. Those within 0.3 eV can differ, since a flatter band nearby can outweigh that state.", "The remaining notes are on the crystal's structure and ground state.", "The measured crystal that matches it was made under high pressure, and may be only metastable at normal pressure.", "A real form can lie above another if it is made at high pressure or temperature. DFT can also misrank two forms, as r²SCAN puts rutile above anatase, and hcp Co above bcc.", "The gap of an oxide of Zn, Cd, In or tetravalent Sn in r²SCAN is often half the real one."], "caution": "Some of these results are doubtful; see the notes after them.", "structure": {"cell": {"a": 5.111, "c": 15.016}, "sites": [["Cd", "6c", 0, 0, 0.1336], ["Ge", "6c", 0, 0, 0.3405], ["O", "18f", 0.0103, 0.3933, 0.929]], "relaxed_in": "r²SCAN", "starting_structure": "a measured one from the Crystallography Open Database"}, "values": {"filled_shells": {"Cd 4d": {"electrons_per_atom": 9.9, "centre_eV": -6.13, "lower_mark_eV": -6.9, "upper_mark_eV": -4.1}, "Ge 4s": {"electrons_per_atom": 0.6, "centre_eV": -7.16, "lower_mark_eV": -8.4, "upper_mark_eV": -4.7}, "Ge 4p": {"electrons_per_atom": 0.9, "centre_eV": -4.02, "lower_mark_eV": -6.4, "upper_mark_eV": -2.1}, "O 2p": {"electrons_per_atom": 5.1, "centre_eV": -2.28, "lower_mark_eV": -6.2, "upper_mark_eV": -0.3}}, "shares_within_0.3_eV_of_the_valence_band_top_percent": {"O 2p": 91, "Cd 4d": 7, "the rest": 2}, "shares_within_0.3_eV_of_the_conduction_band_bottom_percent": {"Ge 4s": 17, "O 2p": 5, "the rest": 78}, "shares_of_the_highest_filled_state_percent": {"O 2p": 91, "Cd 4d": 8, "the rest": 2}, "shares_of_the_lowest_empty_state_percent": {"Ge 4s": 17, "the rest": 82}}, "ground_state": {"method": "r²SCAN", "program": "our DFT code", "energy_above_hull_meV_per_atom": 12, "magnetic_order": "none"}, "notes_on_the_results": {"notes": ["The rest of the states lies in shells that aren't named, such as most elements' outer s, or in no orbital, as between the atoms. At the conduction-band bottom it is so large that the named shells are a poor description. Most metals' empty p shells aren't projected on, so their neighbours' counts and shares take in part of that weight.", "The remaining notes are on the crystal's structure and ground state.", "Another structure of this formula, one from the Materials Project in space group I4_1/a, lies 7 meV per atom below the crystal."]}, "run_times": {"this_property": ["Our DFT code, r²SCAN single point with density of states (10 atoms, 6×6×6 k-mesh, 13×13×13 k-mesh for the density of states): 13 s on 16 vCPUs (AMD EPYC)."]}}